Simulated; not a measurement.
{"formula": "TaNS", "space_group": "R-3m", "property": "one free layer's structure and bands, and the energy to peel it off the crystal", "method": {"name": "r²SCAN+rVV10, with HSE06 for the gap that is marked so", "program": "dft", "known_error": "In our tests its exfoliation energies lay within the wide scatter of measurements for three crystals and 35% under the one measurement for a fourth, the gaps of 11 monolayers were on average a fifth narrower than tunnelling spectra give on a substrate (which itself narrows them), and the ionisation energies of three dichalcogenides were within 0.15 eV of the usual values on a substrate, so that with the narrow gaps their affinities came out 0.4 to 0.6 eV too large, while wide-gap BN's ionisation energy was 1.5 eV too small. Those tests were all without HSE06."}, "notes": ["The layer's other figures leave out spin–orbit coupling.", "The shortest contact between the crystal's layers is S–S.", "The layer was relaxed with about 14 Å of vacuum between its images, keeping its symmetry, and wasn't tested for distortions or unstable vibrations. Its cell is converged to about 0.3% by its stress, with any steps made between relaxations in fixed cells.", "The space group and the ground state are the bulk crystal's, as are the sizes of the errors in the later notes, though their warnings about the method hold for the layer too."], "caution": "Some of these results are doubtful; see the notes after them.", "values": {"exfoliation_energy_meV_per_Å2": 19.8, "exfoliation_energy_meV_per_atom": 34, "exfoliation_energy_from_a_better_stacking_meV_per_Å2": 20.6, "layer_band_gap_eV": 1.06, "layer_gap_is_direct": null, "layer_least_direct_gap_eV": 1.07, "layer_least_direct_gap_at": "Γ", "layer_band_gap_hse06_eV": 1.56, "layer_band_gap_with_spin_orbit_eV": 0.99, "layer_ionisation_energy_eV": 6.68, "layer_electron_affinity_eV": 5.62, "layer_magnetic_order": "none", "layer_thickness_between_outermost_nuclei_Å": 5.96, "layer_strain_when_freed_percent": 0.0, "layer_spacing_in_the_crystal_Å": 9.11, "shortest_contact_between_layers_Å": 3.72}, "structure": {"free_layer": {"layer_group_in_its_standard_setting": "p-3m1", "cell": {"a": 3.433, "b": 3.433, "gamma": 120.0}, "columns": ["element", "x", "y", "height_Å"], "atoms": [["Ta", 0.3333, 0.6667, -1.375], ["Ta", 0.6667, 0.3333, 1.375], ["N", 0.6667, 0.3333, -0.773], ["N", 0.3333, 0.6667, 0.773], ["S", 0.0, 0.0, -2.978], ["S", 0.0, 0.0, 2.978]], "relaxed_in": "r²SCAN+rVV10"}, "bulk_crystal": {"cell": {"a": 3.433, "c": 27.318}, "sites": [["Ta", "6c", 0, 0, 0.217], ["N", "6c", 0, 0, 0.1384], ["S", "6c", 0, 0, 0.391]], "relaxed_in": "r²SCAN+rVV10", "starting_structure": "a calculated one from the Alexandria database"}}, "ground_state": {"method": "r²SCAN+rVV10", "program": "dft", "energy_above_hull_meV_per_atom": 0, "magnetic_order": "none"}, "notes_on_the_results": {"notes": ["By an estimate from runs of rigid layers, the crystal would gain 0.8 meV/Å² by sliding its layers to another stacking.", "The layer's gap comes out indirect, with its valence top at a point near Γ and its conduction bottom at Γ, but by under 0.1 eV, too little for the method to settle.", "In HSE06, by the DFT code, at the same positions and without spin–orbit coupling, the layer's gap is 1.56 eV, direct or nearly so. The crystal's gap in HSE06 is 1.53 eV.", "In the DFT code's r²SCAN+rVV10, the layer's gap is 0.99 eV with spin–orbit coupling and 1.06 eV without.", "The remaining notes are on the crystal's structure and ground state.", "The crystal's relaxation moved far from the starting structure.", "At its size, the gap in r²SCAN+rVV10 is typically 20 to 40% too narrow, by our tests, and can be under half the real one."]}, "run_times": {"this_property": ["r²SCAN+rVV10 single point, 7 runs (6 atoms): from 6 s to 8 s (both of those: 147 k-points) on 4 vCPUs (AMD EPYC), summing to 46 s.", "r²SCAN+rVV10 relaxation in a fixed cell (6 atoms, 49 k-points, cell with vacuum, 2 steps): 8 s on 4 vCPUs (AMD EPYC).", "r²SCAN+rVV10 single point with band energies, 6 runs (6 atoms, 49 k-points, cell with vacuum): from 7 s (bands at 9 k-points) to 10 s (bands at 42 k-points) on 4 vCPUs (AMD EPYC), summing to 50 s.", "HSE06 single point with band energies, 2 runs (6 atoms): 14 s (169 k-points, bands at 3 k-points) and 19 s (144 k-points, bands at 2 k-points) on 16 vCPUs (AMD EPYC).", "r²SCAN+rVV10+SOC single point with band energies (6 atoms, 36 k-points, bands at 12 k-points, cell with vacuum): 13 s on 4 vCPUs (AMD EPYC).", "Together these used 17 vCPU-minutes."]}}